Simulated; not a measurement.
{"material": "Cu in Au", "family": "solutes and stacking faults in silver and gold", "design": {"metal": "Au", "solute": "Cu"}, "subject": "A solute's effect on the intrinsic stacking fault of an fcc metal", "method": "The DFT code: r²SCAN with PAW at 420 eV and Gaussian smearing of 0.2 eV, extrapolated to none. Periodic stacks of six close-packed layers of four atoms, with and without an intrinsic fault, have their atoms relaxed in a fixed cell, on a mesh of 15×15×5 k-points, or 17×17×6 in Cu. A solute's volume comes from the stress in a cube of 108 atoms, which the learned potential PET-OMat relaxes first. It has 6×6×6 k-points, or 3×3×3 where a solute off centre leaves too little symmetry, which moved three solutes' volumes by 0.3 to 0.8 Å³. Solutes from Ti to Co, Nb to Ru and Ta to Os are given a starting spin. If PET-OMat finds that a rattle lowers any stack with the solute, all four start from its rattled minima. Those stacks, and the ones with spin in Ag or Au, have 11×11×4 k-points, or 13×13×5 in Cu.", "check_against_measurements": {"summary": "Six pure metals' faults were compared with the medians of electron microscopy's values (among them Cockayne 1971, Stobbs 1971, Jenkins 1972, Carter 1977, Mills 1989 and Balk 2001), and the ratio between two of them was about 30% off. Five solutes' slopes were 1.6 mJ/m² off for each at.%, against 2.7 for predicting no change: Sn in Ag (Ruff 1967), and in Cu, where ours were all steeper, Al (Carter 1977 and others), Mn (Phil. Mag. A 56, 161, 1987), Zn (Howie 1961) and Ge (J. Phys. Soc. Japan 18 Suppl. II, 118, 1963), the last two being single alloys of 8 to 10 at.% that we set against other studies' pure Cu. A sixth, Mg in Al (Kritzinger 1967), whose measured change is within its own error, was missed by 36. Those slopes took the pure metal as the zero. After tests in thicker stacks the third layer replaced it, and the same five are then 0.95 mJ/m² off, which is no fresh test. Differences between solutes were tested only within Cu, while nothing checks a solute in Au or the added volume.", "properties": {"slope of the stacking-fault energy": {"bar": "missed, with an error of 1.6 mJ/m² on five solutes in Cu and Ag, which is just at the bar and beats the 2.7 of predicting no change, though counting an imprecise measurement in Al would make both about 15, and the slope's zero has since been changed", "least_change_taken_as_resolved": "2.4 mJ/m² per at.%"}}}, "limits": "All is at 0 K. The solute takes the place of a metal atom and lies at random, so it doesn't gather at the fault, and whether it would dissolve or precipitate isn't tested. Each solute has six images of itself two bond lengths away in its layer, with their spins parallel. The third layer is the slope's zero, which leaves out whatever the solute does from afar, as by swelling the lattice. For six solutes in Cu, five of them picked since their third layer lay far from the pure metal's value, stacks of twelve layers gave slopes within 1.0 mJ/m² of these with their own farthest layer as the zero, and within 2.6 with the pure metal as the zero. All four slopes that were checked in Cu were 0.4 to 1.2 mJ/m² too negative, so the sign of a slope smaller than that is unsure. A solute with spin starts from one state in each cell, and no lower one is sought. In the DFT code, another start lowered the unrelaxed stack with the solute beside the fault by 0.04 to 0.06 eV for Ti in Ag, by 0.02 for V in Au, and by under 0.01 for six other pairs. There 0.01 eV is 0.4 mJ/m² in the slope, so the sign of Ti's in Ag is unsure.", "values": [{"property": "volume that one dissolved atom adds", "value": -5.106, "unit": "Å³"}, {"property": "stacking-fault energy of the pure metal", "value": 32.428, "unit": "mJ/m²"}, {"property": "slope of the stacking-fault energy", "value": 1.698, "unit": "mJ/m² per at.%"}], "report": "Au is fcc here, with a = 4.124 Å and a bulk modulus of 153 GPa.\nIn the grain, Cu (in place of one Au, 12 neighbours at 2.86 Å and the next at 4.13) changes the volume by -5.11 Å³, or -29% of one Au atom's. The learned potential PET-OMat relaxed that cell, and r²SCAN's forces on it were too small to ask for a further step.\nAt 0 K, the intrinsic stacking fault of pure Au costs 32.4 mJ/m². With Cu as a quarter of the first, second or third layer from the fault, it costs 43.7, 31.4 or 26.9. In so thin a stack the solute's images can shift all three alike, so the third is taken as the zero. A random solution has the first two's differences from it on both sides of the fault, so each at.% changes the fault's energy by +1.70 mJ/m².", "cells": [{"cell": "clean grain", "dft_version": "0.2.0", "k_mesh": [6, 6, 6], "energy_eV": -1421658.4147126144, "stress_GPa": [[-0.0061, 0.0, 0.0], [0.0, -0.0061, 0.0], [0.0, 0.0, -0.0061]], "total_site_moment_bohr_magnetons": 0.0, "start_made_by": "the ideal lattice", "start_angstrom": {"symbols": ["Au", "Au", "Au", "Au", "Au", "Au", "Au", "Au", "Au", "Au", "Au", "Au", "Au", "Au", "Au", "Au", "Au", "Au", "Au", "Au", "Au", "Au", "Au", "Au", "Au", "Au", "Au", "Au", "Au", "Au", "Au", "Au", "Au", "Au", "Au", "Au", "Au", "Au", "Au", "Au", "Au", "Au", "Au", "Au", "Au", "Au", "Au", "Au", "Au", "Au", "Au", "Au", "Au", "Au", "Au", "Au", "Au", "Au", "Au", "Au", "Au", "Au", "Au", "Au", "Au", "Au", "Au", "Au", "Au", "Au", "Au", "Au", "Au", "Au", "Au", "Au", "Au", "Au", "Au", "Au", "Au", "Au", "Au", "Au", "Au", "Au", "Au", "Au", "Au", "Au", "Au", "Au", "Au", "Au", "Au", "Au", "Au", "Au", "Au", "Au", "Au", "Au", "Au", "Au", "Au", "Au", "Au", "Au"], "cell": [[12.3729, 0.0, 0.0], [0.0, 12.3729, 0.0], [0.0, 0.0, 12.3729]], "positions": [[0.0, 0.0, 0.0], [0.0, 2.06215, 2.06215], [2.06215, 0.0, 2.06215], [2.06215, 2.06215, 0.0], [0.0, 0.0, 4.1243], [0.0, 2.06215, 6.18645], [2.06215, 0.0, 6.18645], [2.06215, 2.06215, 4.1243], [0.0, 0.0, 8.2486], [0.0, 2.06215, 10.31075], [2.06215, 0.0, 10.31075], [2.06215, 2.06215, 8.2486], [0.0, 4.1243, 0.0], [0.0, 6.18645, 2.06215], [2.06215, 4.1243, 2.06215], [2.06215, 6.18645, 0.0], [0.0, 4.1243, 4.1243], [0.0, 6.18645, 6.18645], [2.06215, 4.1243, 6.18645], [2.06215, 6.18645, 4.1243], [0.0, 4.1243, 8.2486], [0.0, 6.18645, 10.31075], [2.06215, 4.1243, 10.31075], [2.06215, 6.18645, 8.2486], [0.0, 8.2486, 0.0], [0.0, 10.31075, 2.06215], [2.06215, 8.2486, 2.06215], [2.06215, 10.31075, 0.0], [0.0, 8.2486, 4.1243], [0.0, 10.31075, 6.18645], [2.06215, 8.2486, 6.18645], [2.06215, 10.31075, 4.1243], [0.0, 8.2486, 8.2486], [0.0, 10.31075, 10.31075], [2.06215, 8.2486, 10.31075], [2.06215, 10.31075, 8.2486], [4.1243, 0.0, 0.0], [4.1243, 2.06215, 2.06215], [6.18645, 0.0, 2.06215], [6.18645, 2.06215, 0.0], [4.1243, 0.0, 4.1243], [4.1243, 2.06215, 6.18645], [6.18645, 0.0, 6.18645], [6.18645, 2.06215, 4.1243], [4.1243, 0.0, 8.2486], [4.1243, 2.06215, 10.31075], [6.18645, 0.0, 10.31075], [6.18645, 2.06215, 8.2486], [4.1243, 4.1243, 0.0], [4.1243, 6.18645, 2.06215], [6.18645, 4.1243, 2.06215], [6.18645, 6.18645, 0.0], [4.1243, 4.1243, 4.1243], [4.1243, 6.18645, 6.18645], [6.18645, 4.1243, 6.18645], [6.18645, 6.18645, 4.1243], [4.1243, 4.1243, 8.2486], [4.1243, 6.18645, 10.31075], [6.18645, 4.1243, 10.31075], [6.18645, 6.18645, 8.2486], [4.1243, 8.2486, 0.0], [4.1243, 10.31075, 2.06215], [6.18645, 8.2486, 2.06215], [6.18645, 10.31075, 0.0], [4.1243, 8.2486, 4.1243], [4.1243, 10.31075, 6.18645], [6.18645, 8.2486, 6.18645], [6.18645, 10.31075, 4.1243], [4.1243, 8.2486, 8.2486], [4.1243, 10.31075, 10.31075], [6.18645, 8.2486, 10.31075], [6.18645, 10.31075, 8.2486], [8.2486, 0.0, 0.0], [8.2486, 2.06215, 2.06215], [10.31075, 0.0, 2.06215], [10.31075, 2.06215, 0.0], [8.2486, 0.0, 4.1243], [8.2486, 2.06215, 6.18645], [10.31075, 0.0, 6.18645], [10.31075, 2.06215, 4.1243], [8.2486, 0.0, 8.2486], [8.2486, 2.06215, 10.31075], [10.31075, 0.0, 10.31075], [10.31075, 2.06215, 8.2486], [8.2486, 4.1243, 0.0], [8.2486, 6.18645, 2.06215], [10.31075, 4.1243, 2.06215], [10.31075, 6.18645, 0.0], [8.2486, 4.1243, 4.1243], [8.2486, 6.18645, 6.18645], [10.31075, 4.1243, 6.18645], [10.31075, 6.18645, 4.1243], [8.2486, 4.1243, 8.2486], [8.2486, 6.18645, 10.31075], [10.31075, 4.1243, 10.31075], [10.31075, 6.18645, 8.2486], [8.2486, 8.2486, 0.0], [8.2486, 10.31075, 2.06215], [10.31075, 8.2486, 2.06215], [10.31075, 10.31075, 0.0], [8.2486, 8.2486, 4.1243], [8.2486, 10.31075, 6.18645], [10.31075, 8.2486, 6.18645], [10.31075, 10.31075, 4.1243], [8.2486, 8.2486, 8.2486], [8.2486, 10.31075, 10.31075], [10.31075, 8.2486, 10.31075], [10.31075, 10.31075, 8.2486]]}, "relaxed_by_dft_angstrom": {"symbols": ["Au", "Au", "Au", "Au", "Au", "Au", "Au", "Au", "Au", "Au", "Au", "Au", "Au", "Au", "Au", "Au", "Au", "Au", "Au", "Au", "Au", "Au", "Au", "Au", "Au", "Au", "Au", "Au", "Au", "Au", "Au", "Au", "Au", "Au", "Au", "Au", "Au", "Au", "Au", "Au", "Au", "Au", "Au", "Au", "Au", "Au", "Au", "Au", "Au", "Au", "Au", "Au", "Au", "Au", "Au", "Au", "Au", "Au", "Au", "Au", "Au", "Au", "Au", "Au", "Au", "Au", "Au", "Au", "Au", "Au", "Au", "Au", "Au", "Au", "Au", "Au", "Au", "Au", "Au", "Au", "Au", "Au", "Au", "Au", "Au", "Au", "Au", "Au", "Au", "Au", "Au", "Au", "Au", "Au", "Au", "Au", "Au", "Au", "Au", "Au", "Au", "Au", "Au", "Au", "Au", "Au", "Au", "Au"], "cell": [[12.3729, 0.0, 0.0], [0.0, 12.3729, 0.0], [0.0, 0.0, 12.3729]], "positions": [[0.0, 0.0, 0.0], [0.0, 2.06215, 2.06215], [2.06215, 0.0, 2.06215], [2.06215, 2.06215, 0.0], [0.0, 0.0, 4.1243], [0.0, 2.06215, 6.18645], [2.06215, 0.0, 6.18645], [2.06215, 2.06215, 4.1243], [0.0, 0.0, 8.2486], [0.0, 2.06215, 10.31075], [2.06215, 0.0, 10.31075], [2.06215, 2.06215, 8.2486], [0.0, 4.1243, 0.0], [0.0, 6.18645, 2.06215], [2.06215, 4.1243, 2.06215], [2.06215, 6.18645, 0.0], [0.0, 4.1243, 4.1243], [0.0, 6.18645, 6.18645], [2.06215, 4.1243, 6.18645], [2.06215, 6.18645, 4.1243], [0.0, 4.1243, 8.2486], [0.0, 6.18645, 10.31075], [2.06215, 4.1243, 10.31075], [2.06215, 6.18645, 8.2486], [0.0, 8.2486, 0.0], [0.0, 10.31075, 2.06215], [2.06215, 8.2486, 2.06215], [2.06215, 10.31075, 0.0], [0.0, 8.2486, 4.1243], [0.0, 10.31075, 6.18645], [2.06215, 8.2486, 6.18645], [2.06215, 10.31075, 4.1243], [0.0, 8.2486, 8.2486], [0.0, 10.31075, 10.31075], [2.06215, 8.2486, 10.31075], [2.06215, 10.31075, 8.2486], [4.1243, 0.0, 0.0], [4.1243, 2.06215, 2.06215], [6.18645, 0.0, 2.06215], [6.18645, 2.06215, 0.0], [4.1243, 0.0, 4.1243], [4.1243, 2.06215, 6.18645], [6.18645, 0.0, 6.18645], [6.18645, 2.06215, 4.1243], [4.1243, 0.0, 8.2486], [4.1243, 2.06215, 10.31075], [6.18645, 0.0, 10.31075], [6.18645, 2.06215, 8.2486], [4.1243, 4.1243, 0.0], [4.1243, 6.18645, 2.06215], [6.18645, 4.1243, 2.06215], [6.18645, 6.18645, 0.0], [4.1243, 4.1243, 4.1243], [4.1243, 6.18645, 6.18645], [6.18645, 4.1243, 6.18645], [6.18645, 6.18645, 4.1243], [4.1243, 4.1243, 8.2486], [4.1243, 6.18645, 10.31075], [6.18645, 4.1243, 10.31075], [6.18645, 6.18645, 8.2486], [4.1243, 8.2486, 0.0], [4.1243, 10.31075, 2.06215], [6.18645, 8.2486, 2.06215], [6.18645, 10.31075, 0.0], [4.1243, 8.2486, 4.1243], [4.1243, 10.31075, 6.18645], [6.18645, 8.2486, 6.18645], [6.18645, 10.31075, 4.1243], [4.1243, 8.2486, 8.2486], [4.1243, 10.31075, 10.31075], [6.18645, 8.2486, 10.31075], [6.18645, 10.31075, 8.2486], [8.2486, 0.0, 0.0], [8.2486, 2.06215, 2.06215], [10.31075, 0.0, 2.06215], [10.31075, 2.06215, 0.0], [8.2486, 0.0, 4.1243], [8.2486, 2.06215, 6.18645], [10.31075, 0.0, 6.18645], [10.31075, 2.06215, 4.1243], [8.2486, 0.0, 8.2486], [8.2486, 2.06215, 10.31075], [10.31075, 0.0, 10.31075], [10.31075, 2.06215, 8.2486], [8.2486, 4.1243, 0.0], [8.2486, 6.18645, 2.06215], [10.31075, 4.1243, 2.06215], [10.31075, 6.18645, 0.0], [8.2486, 4.1243, 4.1243], [8.2486, 6.18645, 6.18645], [10.31075, 4.1243, 6.18645], [10.31075, 6.18645, 4.1243], [8.2486, 4.1243, 8.2486], [8.2486, 6.18645, 10.31075], [10.31075, 4.1243, 10.31075], [10.31075, 6.18645, 8.2486], [8.2486, 8.2486, 0.0], [8.2486, 10.31075, 2.06215], [10.31075, 8.2486, 2.06215], [10.31075, 10.31075, 0.0], [8.2486, 8.2486, 4.1243], [8.2486, 10.31075, 6.18645], [10.31075, 8.2486, 6.18645], [10.31075, 10.31075, 4.1243], [8.2486, 8.2486, 8.2486], [8.2486, 10.31075, 10.31075], [10.31075, 8.2486, 10.31075], [10.31075, 10.31075, 8.2486]]}}, {"cell": "grain with one Cu", "site": "in place of one Au, 12 neighbours at 2.86 Å and the next at 4.13", "energy_from_the_grain_eV": 0.0, "k_mesh": [6, 6, 6], "energy_eV": -1415126.1371469174, "stress_GPa": [[0.4058, 0.0, -0.0], [0.0, 0.4058, -0.0], [-0.0, -0.0, 0.4058]], "total_site_moment_bohr_magnetons": 0.0, "start_made_by": "relaxation in the learned potential PET-OMat", "start_angstrom": {"symbols": ["Cu", "Au", "Au", "Au", "Au", "Au", "Au", "Au", "Au", "Au", "Au", "Au", "Au", "Au", "Au", "Au", "Au", "Au", "Au", "Au", "Au", "Au", "Au", "Au", "Au", "Au", "Au", "Au", "Au", "Au", "Au", "Au", "Au", "Au", "Au", "Au", "Au", "Au", "Au", "Au", "Au", "Au", "Au", "Au", "Au", "Au", "Au", "Au", "Au", "Au", "Au", "Au", "Au", "Au", "Au", "Au", "Au", "Au", "Au", "Au", "Au", "Au", "Au", "Au", "Au", "Au", "Au", "Au", "Au", "Au", "Au", "Au", "Au", "Au", "Au", "Au", "Au", "Au", "Au", "Au", "Au", "Au", "Au", "Au", "Au", "Au", "Au", "Au", "Au", "Au", "Au", "Au", "Au", "Au", "Au", "Au", "Au", "Au", "Au", "Au", "Au", "Au", "Au", "Au", "Au", "Au", "Au", "Au"], "cell": [[12.3729, 0.0, 0.0], [0.0, 12.3729, 0.0], [0.0, 0.0, 12.3729]], "positions": [[0.001141, 0.002503, 0.005775], [0.001141, 2.026225, 2.029497], [2.024863, 0.002503, 2.029497], [2.024863, 2.026225, 0.005775], [0.001141, 0.002503, 4.136688], [0.001141, 2.06741, 6.192225], [2.066048, 0.002503, 6.192225], [2.057353, 2.058715, 4.119435], [0.001141, 0.002503, 8.247763], [0.001141, 2.026225, 10.354954], [2.024863, 0.002503, 10.354954], [2.057353, 2.058715, 8.265015], [0.001141, 4.133416, 0.005775], [0.001141, 6.188953, 2.070682], [2.057353, 4.116163, 2.061986], [2.066048, 6.188953, 0.005775], [0.001141, 4.118541, 4.121813], [0.001141, 6.188953, 6.192225], [2.061377, 4.124536, 6.192225], [2.061377, 6.188953, 4.127808], [0.001141, 4.118541, 8.262638], [0.001141, 6.188953, 10.313768], [2.057353, 4.116163, 10.322464], [2.061377, 6.188953, 8.256643], [0.001141, 8.244491, 0.005775], [0.001141, 10.351682, 2.029497], [2.057353, 8.261743, 2.061986], [2.024863, 10.351682, 0.005775], [0.001141, 8.259366, 4.121813], [0.001141, 10.310496, 6.192225], [2.061377, 8.253371, 6.192225], [2.057353, 10.319192, 4.119435], [0.001141, 8.259366, 8.262638], [0.001141, 10.351682, 10.354954], [2.057353, 8.261743, 10.322464], [2.057353, 10.319192, 8.265015], [4.132054, 0.002503, 0.005775], [4.114802, 2.058715, 2.061986], [6.187591, 0.002503, 2.070682], [6.187591, 2.06741, 0.005775], [4.117179, 0.002503, 4.121813], [4.123174, 2.062738, 6.192225], [6.187591, 0.002503, 6.192225], [6.187591, 2.062738, 4.127808], [4.117179, 0.002503, 8.262638], [4.114802, 2.058715, 10.322464], [6.187591, 0.002503, 10.313768], [6.187591, 2.062738, 8.256643], [4.117179, 4.118541, 0.005775], [4.123174, 6.188953, 2.06601], [6.187591, 4.124536, 2.06601], [6.187591, 6.188953, 0.005775], [4.122305, 4.123666, 4.126938], [4.123981, 6.188953, 6.192225], [6.187591, 4.125343, 6.192225], [6.187591, 6.188953, 4.128614], [4.122305, 4.123666, 8.257512], [4.123174, 6.188953, 10.31844], [6.187591, 4.124536, 10.31844], [6.187591, 6.188953, 8.255836], [4.117179, 8.259366, 0.005775], [4.114802, 10.319192, 2.061986], [6.187591, 8.253371, 2.06601], [6.187591, 10.310496, 0.005775], [4.122305, 8.25424, 4.126938], [4.123174, 10.315168, 6.192225], [6.187591, 8.252564, 6.192225], [6.187591, 10.315168, 4.127808], [4.122305, 8.25424, 8.257512], [4.114802, 10.319192, 10.322464], [6.187591, 8.253371, 10.31844], [6.187591, 10.315168, 8.256643], [8.243129, 0.002503, 0.005775], [8.260381, 2.058715, 2.061986], [10.35032, 0.002503, 2.029497], [10.35032, 2.026225, 0.005775], [8.258004, 0.002503, 4.121813], [8.252009, 2.062738, 6.192225], [10.309135, 0.002503, 6.192225], [10.31783, 2.058715, 4.119435], [8.258004, 0.002503, 8.262638], [8.260381, 2.058715, 10.322464], [10.35032, 0.002503, 10.354954], [10.31783, 2.058715, 8.265015], [8.258004, 4.118541, 0.005775], [8.252009, 6.188953, 2.06601], [10.31783, 4.116163, 2.061986], [10.309135, 6.188953, 0.005775], [8.252878, 4.123666, 4.126938], [8.251202, 6.188953, 6.192225], [10.313806, 4.124536, 6.192225], [10.313806, 6.188953, 4.127808], [8.252878, 4.123666, 8.257512], [8.252009, 6.188953, 10.31844], [10.31783, 4.116163, 10.322464], [10.313806, 6.188953, 8.256643], [8.258004, 8.259366, 0.005775], [8.260381, 10.319192, 2.061986], [10.31783, 8.261743, 2.061986], [10.35032, 10.351682, 0.005775], [8.252878, 8.25424, 4.126938], [8.252009, 10.315168, 6.192225], [10.313806, 8.253371, 6.192225], [10.31783, 10.319192, 4.119435], [8.252878, 8.25424, 8.257512], [8.260381, 10.319192, 10.322464], [10.31783, 8.261743, 10.322464], [10.31783, 10.319192, 8.265015]]}, "relaxed_by_dft_angstrom": {"symbols": ["Cu", "Au", "Au", "Au", "Au", "Au", "Au", "Au", "Au", "Au", "Au", "Au", "Au", "Au", "Au", "Au", "Au", "Au", "Au", "Au", "Au", "Au", "Au", "Au", "Au", "Au", "Au", "Au", "Au", "Au", "Au", "Au", "Au", "Au", "Au", "Au", "Au", "Au", "Au", "Au", "Au", "Au", "Au", "Au", "Au", "Au", "Au", "Au", "Au", "Au", "Au", "Au", "Au", "Au", "Au", "Au", "Au", "Au", "Au", "Au", "Au", "Au", "Au", "Au", "Au", "Au", "Au", "Au", "Au", "Au", "Au", "Au", "Au", "Au", "Au", "Au", "Au", "Au", "Au", "Au", "Au", "Au", "Au", "Au", "Au", "Au", "Au", "Au", "Au", "Au", "Au", "Au", "Au", "Au", "Au", "Au", "Au", "Au", "Au", "Au", "Au", "Au", "Au", "Au", "Au", "Au", "Au", "Au"], "cell": [[12.3729, 0.0, 0.0], [0.0, 12.3729, 0.0], [0.0, 0.0, 12.3729]], "positions": [[0.001141, 0.002503, 0.005775], [0.001141, 2.026225, 2.029497], [2.024863, 0.002503, 2.029497], [2.024863, 2.026225, 0.005775], [0.001141, 0.002503, 4.136688], [0.001141, 2.06741, 6.192225], [2.066048, 0.002503, 6.192225], [2.057353, 2.058715, 4.119435], [0.001141, 0.002503, 8.247763], [0.001141, 2.026225, 10.354954], [2.024863, 0.002503, 10.354954], [2.057353, 2.058715, 8.265015], [0.001141, 4.133416, 0.005775], [0.001141, 6.188953, 2.070682], [2.057353, 4.116163, 2.061986], [2.066048, 6.188953, 0.005775], [0.001141, 4.118541, 4.121813], [0.001141, 6.188953, 6.192225], [2.061377, 4.124536, 6.192225], [2.061377, 6.188953, 4.127808], [0.001141, 4.118541, 8.262638], [0.001141, 6.188953, 10.313768], [2.057353, 4.116163, 10.322464], [2.061377, 6.188953, 8.256643], [0.001141, 8.244491, 0.005775], [0.001141, 10.351682, 2.029497], [2.057353, 8.261743, 2.061986], [2.024863, 10.351682, 0.005775], [0.001141, 8.259366, 4.121813], [0.001141, 10.310496, 6.192225], [2.061377, 8.253371, 6.192225], [2.057353, 10.319192, 4.119435], [0.001141, 8.259366, 8.262638], [0.001141, 10.351682, 10.354954], [2.057353, 8.261743, 10.322464], [2.057353, 10.319192, 8.265015], [4.132054, 0.002503, 0.005775], [4.114802, 2.058715, 2.061986], [6.187591, 0.002503, 2.070682], [6.187591, 2.06741, 0.005775], [4.117179, 0.002503, 4.121813], [4.123174, 2.062738, 6.192225], [6.187591, 0.002503, 6.192225], [6.187591, 2.062738, 4.127808], [4.117179, 0.002503, 8.262638], [4.114802, 2.058715, 10.322464], [6.187591, 0.002503, 10.313768], [6.187591, 2.062738, 8.256643], [4.117179, 4.118541, 0.005775], [4.123174, 6.188953, 2.06601], [6.187591, 4.124536, 2.06601], [6.187591, 6.188953, 0.005775], [4.122305, 4.123666, 4.126938], [4.123981, 6.188953, 6.192225], [6.187591, 4.125343, 6.192225], [6.187591, 6.188953, 4.128614], [4.122305, 4.123666, 8.257512], [4.123174, 6.188953, 10.31844], [6.187591, 4.124536, 10.31844], [6.187591, 6.188953, 8.255836], [4.117179, 8.259366, 0.005775], [4.114802, 10.319192, 2.061986], [6.187591, 8.253371, 2.06601], [6.187591, 10.310496, 0.005775], [4.122305, 8.25424, 4.126938], [4.123174, 10.315168, 6.192225], [6.187591, 8.252564, 6.192225], [6.187591, 10.315168, 4.127808], [4.122305, 8.25424, 8.257512], [4.114802, 10.319192, 10.322464], [6.187591, 8.253371, 10.31844], [6.187591, 10.315168, 8.256643], [8.243129, 0.002503, 0.005775], [8.260381, 2.058715, 2.061986], [10.35032, 0.002503, 2.029497], [10.35032, 2.026225, 0.005775], [8.258004, 0.002503, 4.121813], [8.252009, 2.062738, 6.192225], [10.309134, 0.002503, 6.192225], [10.31783, 2.058715, 4.119435], [8.258004, 0.002503, 8.262638], [8.260381, 2.058715, 10.322464], [10.35032, 0.002503, 10.354954], [10.31783, 2.058715, 8.265015], [8.258004, 4.118541, 0.005775], [8.252009, 6.188953, 2.06601], [10.31783, 4.116163, 2.061986], [10.309134, 6.188953, 0.005775], [8.252878, 4.123666, 4.126938], [8.251202, 6.188953, 6.192225], [10.313806, 4.124536, 6.192225], [10.313806, 6.188953, 4.127808], [8.252878, 4.123666, 8.257512], [8.252009, 6.188953, 10.31844], [10.31783, 4.116163, 10.322464], [10.313806, 6.188953, 8.256643], [8.258004, 8.259366, 0.005775], [8.260381, 10.319192, 2.061986], [10.31783, 8.261743, 2.061986], [10.35032, 10.351682, 0.005775], [8.252878, 8.25424, 4.126938], [8.252009, 10.315168, 6.192225], [10.313806, 8.253371, 6.192225], [10.31783, 10.319192, 4.119435], [8.252878, 8.25424, 8.257512], [8.260381, 10.319192, 10.322464], [10.31783, 8.261743, 10.322464], [10.31783, 10.319192, 8.265015]]}}, {"cell": "close-packed stack, pure, with no fault", "dft_version": "0.2.0", "k_mesh": [15, 15, 5], "energy_eV": -315924.10330173257, "stress_GPa": [[-0.015, 0.0, -0.0], [0.0, -0.015, -0.0], [-0.0, -0.0, -0.097]], "total_site_moment_bohr_magnetons": 0.0, "start_made_by": "the ideal lattice", "start_angstrom": {"symbols": ["Au", "Au", "Au", "Au", "Au", "Au", "Au", "Au", "Au", "Au", "Au", "Au", "Au", "Au", "Au", "Au", "Au", "Au", "Au", "Au", "Au", "Au", "Au", "Au"], "cell": [[5.832217, -0.0, -0.0], [2.916108, 5.050848, -0.0], [0.0, -0.0, 14.285955]], "positions": [[0.0, 0.0, 0.0], [1.458054, 2.525424, -0.0], [2.916108, -0.0, -0.0], [4.374163, 2.525424, -0.0], [1.458054, 0.841808, 2.380993], [2.916108, 3.367232, 2.380993], [4.374163, 0.841808, 2.380993], [5.832217, 3.367232, 2.380993], [2.916108, 1.683616, 4.761985], [4.374163, 4.20904, 4.761985], [5.832217, 1.683616, 4.761985], [7.290271, 4.20904, 4.761985], [4.374163, 2.525424, 7.142978], [2.916108, -0.0, 7.142978], [1.458054, 2.525424, 7.142978], [-0.0, -0.0, 7.142978], [5.832217, 3.367232, 9.52397], [4.374163, 0.841808, 9.52397], [2.916108, 3.367232, 9.52397], [1.458054, 0.841808, 9.52397], [7.290271, 4.20904, 11.904963], [5.832217, 1.683616, 11.904963], [4.374163, 4.20904, 11.904963], [2.916108, 1.683616, 11.904963]]}, "relaxed_by_dft_angstrom": {"symbols": ["Au", "Au", "Au", "Au", "Au", "Au", "Au", "Au", "Au", "Au", "Au", "Au", "Au", "Au", "Au", "Au", "Au", "Au", "Au", "Au", "Au", "Au", "Au", "Au"], "cell": [[5.832217, 0.0, 0.0], [2.916108, 5.050848, 0.0], [0.0, 0.0, 14.285955]], "positions": [[0.0, 0.0, 0.0], [1.458054, 2.525424, 0.0], [2.916109, 0.0, 0.0], [4.374163, 2.525424, 0.0], [1.458054, 0.841808, 2.380993], [2.916108, 3.367232, 2.380993], [4.374163, 0.841808, 2.380993], [5.832217, 3.367232, 2.380993], [2.916108, 1.683616, 4.761985], [4.374162, 4.20904, 4.761985], [5.832217, 1.683616, 4.761985], [7.290271, 4.20904, 4.761985], [4.374163, 2.525424, 7.142978], [2.916109, 0.0, 7.142978], [1.458054, 2.525424, 7.142978], [0.0, 0.0, 7.142978], [5.832217, 3.367232, 9.52397], [4.374163, 0.841808, 9.52397], [2.916108, 3.367232, 9.52397], [1.458054, 0.841808, 9.52397], [7.290271, 4.20904, 11.904963], [5.832217, 1.683616, 11.904963], [4.374162, 4.20904, 11.904963], [2.916108, 1.683616, 11.904963]]}}, {"cell": "close-packed stack, pure, with a fault", "dft_version": "0.2.0", "k_mesh": [15, 15, 5], "energy_eV": -315924.04367956345, "stress_GPa": [[0.1428, 0.0055, 0.0061], [0.0055, 0.1492, -0.0035], [0.0061, -0.0035, -0.6227]], "total_site_moment_bohr_magnetons": 0.0, "start_made_by": "the ideal lattice", "start_angstrom": {"symbols": ["Au", "Au", "Au", "Au", "Au", "Au", "Au", "Au", "Au", "Au", "Au", "Au", "Au", "Au", "Au", "Au", "Au", "Au", "Au", "Au", "Au", "Au", "Au", "Au"], "cell": [[5.832217, -0.0, -0.0], [2.916108, 5.050848, -0.0], [-1.458054, 0.841808, 14.285955]], "positions": [[0.0, 0.0, 0.0], [1.458054, 2.525424, -0.0], [2.916108, -0.0, -0.0], [4.374163, 2.525424, -0.0], [1.458054, 0.841808, 2.380993], [2.916108, 3.367232, 2.380993], [4.374163, 0.841808, 2.380993], [5.832217, 3.367232, 2.380993], [2.916108, 1.683616, 4.761985], [4.374163, 4.20904, 4.761985], [5.832217, 1.683616, 4.761985], [7.290271, 4.20904, 4.761985], [4.374163, 2.525424, 7.142978], [5.832217, 5.050848, 7.142978], [1.458054, 2.525424, 7.142978], [2.916108, 5.050848, 7.142978], [5.832217, 3.367232, 9.52397], [4.374163, 0.841808, 9.52397], [2.916108, 3.367232, 9.52397], [1.458054, 0.841808, 9.52397], [1.458054, 4.20904, 11.904963], [0.0, 1.683616, 11.904963], [4.374163, 4.20904, 11.904963], [2.916108, 1.683616, 11.904963]]}, "relaxed_by_dft_angstrom": {"symbols": ["Au", "Au", "Au", "Au", "Au", "Au", "Au", "Au", "Au", "Au", "Au", "Au", "Au", "Au", "Au", "Au", "Au", "Au", "Au", "Au", "Au", "Au", "Au", "Au"], "cell": [[5.832217, 0.0, 0.0], [2.916108, 5.050848, 0.0], [-1.458054, 0.841808, 14.285955]], "positions": [[-7.6e-05, 4.4e-05, 0.008715], [1.457978, 2.525468, 0.008715], [2.916033, 4.4e-05, 0.008715], [4.374087, 2.525468, 0.008715], [1.45807, 0.841799, 2.394103], [2.916124, 3.367223, 2.394103], [4.374178, 0.841799, 2.394103], [5.832232, 3.367223, 2.394103], [2.916099, 1.683621, 4.766628], [4.374153, 4.209045, 4.766628], [5.832208, 1.683621, 4.766628], [7.290262, 4.209045, 4.766628], [4.374172, 2.525419, 7.138335], [5.832226, 5.050843, 7.138335], [1.458063, 2.525419, 7.138335], [2.916117, 5.050843, 7.138335], [5.832201, 3.367241, 9.51086], [4.374147, 0.841817, 9.51086], [2.916093, 3.367241, 9.51086], [1.458039, 0.841817, 9.51086], [1.45813, 4.208996, 11.896248], [7.6e-05, 1.683572, 11.896248], [4.374238, 4.208996, 11.896248], [2.916184, 1.683572, 11.896248]]}}, {"cell": "close-packed stack, one Cu, with no fault", "k_mesh": [15, 15, 5], "energy_eV": -309391.81162407785, "stress_GPa": [[0.0391, 0.0, -0.0], [0.0, 0.0391, 0.0], [-0.0, 0.0, 0.0136]], "total_site_moment_bohr_magnetons": 0.0, "start_made_by": "the ideal lattice", "start_angstrom": {"symbols": ["Cu", "Au", "Au", "Au", "Au", "Au", "Au", "Au", "Au", "Au", "Au", "Au", "Au", "Au", "Au", "Au", "Au", "Au", "Au", "Au", "Au", "Au", "Au", "Au"], "cell": [[5.809589, 0.0, 0.0], [2.904795, 5.031252, 0.0], [0.0, 0.0, 14.230529]], "positions": [[0.0, 0.0, 0.0], [1.452397, 2.515626, 0.0], [2.904795, 0.0, 0.0], [4.357192, 2.515626, 0.0], [1.452397, 0.838542, 2.371755], [2.904795, 3.354168, 2.371755], [4.357192, 0.838542, 2.371755], [5.809589, 3.354168, 2.371755], [2.904795, 1.677084, 4.74351], [4.357192, 4.19271, 4.74351], [5.809589, 1.677084, 4.74351], [7.261987, 4.19271, 4.74351], [4.357192, 2.515626, 7.115265], [2.904795, 0.0, 7.115265], [1.452397, 2.515626, 7.115265], [-0.0, 0.0, 7.115265], [5.809589, 3.354168, 9.48702], [4.357192, 0.838542, 9.48702], [2.904795, 3.354168, 9.48702], [1.452397, 0.838542, 9.48702], [7.261987, 4.19271, 11.858775], [5.809589, 1.677084, 11.858775], [4.357192, 4.19271, 11.858775], [2.904795, 1.677084, 11.858775]]}, "relaxed_by_dft_angstrom": {"symbols": ["Cu", "Au", "Au", "Au", "Au", "Au", "Au", "Au", "Au", "Au", "Au", "Au", "Au", "Au", "Au", "Au", "Au", "Au", "Au", "Au", "Au", "Au", "Au", "Au"], "cell": [[5.809589, 0.0, 0.0], [2.904795, 5.031252, 0.0], [0.0, 0.0, 14.230529]], "positions": [[0.0, -0.0, 0.0], [1.452398, 2.515626, 0.0], [2.904795, -0.0, 0.0], [4.357192, 2.515626, 0.0], [1.431893, 0.826704, 2.301567], [2.904795, 3.377845, 2.301567], [4.377696, 0.826704, 2.301567], [5.809589, 3.354168, 2.37094], [2.904795, 1.677084, 4.705174], [4.3534, 4.1949, 4.72452], [5.809589, 1.672705, 4.72452], [7.265779, 4.1949, 4.72452], [4.357192, 2.515626, 7.115265], [2.904795, -0.0, 7.115265], [1.452398, 2.515626, 7.115265], [0.0, -0.0, 7.115265], [5.809589, 3.354168, 9.525356], [4.360984, 0.836352, 9.50601], [2.904795, 3.358547, 9.50601], [1.448605, 0.836352, 9.50601], [7.282491, 4.204548, 11.928963], [5.809589, 1.653407, 11.928963], [4.336688, 4.204548, 11.928963], [2.904795, 1.677084, 11.85959]]}}, {"cell": "close-packed stack, one Cu in layer 1 from a fault", "k_mesh": [15, 15, 5], "energy_eV": -309391.73181427264, "stress_GPa": [[0.1973, 0.0057, 0.0094], [0.0057, 0.2039, -0.0055], [0.0094, -0.0055, -0.5359]], "total_site_moment_bohr_magnetons": 0.0, "start_made_by": "the ideal lattice", "start_angstrom": {"symbols": ["Cu", "Au", "Au", "Au", "Au", "Au", "Au", "Au", "Au", "Au", "Au", "Au", "Au", "Au", "Au", "Au", "Au", "Au", "Au", "Au", "Au", "Au", "Au", "Au"], "cell": [[5.809589, 0.0, 0.0], [2.904795, 5.031252, 0.0], [-1.452397, 0.838542, 14.230529]], "positions": [[0.0, 0.0, 0.0], [1.452397, 2.515626, 0.0], [2.904795, 0.0, 0.0], [4.357192, 2.515626, 0.0], [1.452397, 0.838542, 2.371755], [2.904795, 3.354168, 2.371755], [4.357192, 0.838542, 2.371755], [5.809589, 3.354168, 2.371755], [2.904795, 1.677084, 4.74351], [4.357192, 4.19271, 4.74351], [5.809589, 1.677084, 4.74351], [7.261987, 4.19271, 4.74351], [4.357192, 2.515626, 7.115265], [5.809589, 5.031252, 7.115265], [1.452397, 2.515626, 7.115265], [2.904795, 5.031252, 7.115265], [5.809589, 3.354168, 9.48702], [4.357192, 0.838542, 9.48702], [2.904795, 3.354168, 9.48702], [1.452397, 0.838542, 9.48702], [1.452397, 4.19271, 11.858775], [0.0, 1.677084, 11.858775], [4.357192, 4.19271, 11.858775], [2.904795, 1.677084, 11.858775]]}, "relaxed_by_dft_angstrom": {"symbols": ["Cu", "Au", "Au", "Au", "Au", "Au", "Au", "Au", "Au", "Au", "Au", "Au", "Au", "Au", "Au", "Au", "Au", "Au", "Au", "Au", "Au", "Au", "Au", "Au"], "cell": [[5.809589, 0.0, 0.0], [2.904795, 5.031252, 0.0], [-1.452397, 0.838542, 14.230529]], "positions": [[-0.0002, 0.000116, 0.014904], [1.444643, 2.520103, 0.007915], [2.905238, -0.009138, 0.007136], [4.365327, 2.51981, 0.007136], [1.431634, 0.826415, 2.312291], [2.904915, 3.378213, 2.312291], [4.377268, 0.826951, 2.313323], [5.809017, 3.354498, 2.381707], [2.904473, 1.67727, 4.707126], [4.353167, 4.195034, 4.729698], [5.809923, 1.672582, 4.727807], [7.266052, 4.194672, 4.727807], [4.356167, 2.514403, 7.110053], [5.810136, 5.032751, 7.110053], [1.453481, 2.515, 7.110084], [2.904312, 5.031531, 7.113857], [5.815494, 3.350759, 9.497554], [4.356912, 0.838703, 9.502135], [2.899008, 3.350411, 9.497636], [1.452757, 0.845432, 9.497636], [1.452434, 4.215057, 11.923518], [-0.019335, 1.665879, 11.923518], [4.357102, 4.192762, 11.84667], [2.924325, 1.665808, 11.923447]]}}, {"cell": "close-packed stack, one Cu in layer 2 from a fault", "k_mesh": [15, 15, 5], "energy_eV": -309391.75440314703, "stress_GPa": [[0.1923, 0.0054, 0.0088], [0.0054, 0.1986, -0.0051], [0.0088, -0.0051, -0.5145]], "total_site_moment_bohr_magnetons": 0.0, "start_made_by": "the ideal lattice", "start_angstrom": {"symbols": ["Au", "Au", "Au", "Au", "Cu", "Au", "Au", "Au", "Au", "Au", "Au", "Au", "Au", "Au", "Au", "Au", "Au", "Au", "Au", "Au", "Au", "Au", "Au", "Au"], "cell": [[5.809589, 0.0, 0.0], [2.904795, 5.031252, 0.0], [-1.452397, 0.838542, 14.230529]], "positions": [[0.0, 0.0, 0.0], [1.452397, 2.515626, 0.0], [2.904795, 0.0, 0.0], [4.357192, 2.515626, 0.0], [1.452397, 0.838542, 2.371755], [2.904795, 3.354168, 2.371755], [4.357192, 0.838542, 2.371755], [5.809589, 3.354168, 2.371755], [2.904795, 1.677084, 4.74351], [4.357192, 4.19271, 4.74351], [5.809589, 1.677084, 4.74351], [7.261987, 4.19271, 4.74351], [4.357192, 2.515626, 7.115265], [5.809589, 5.031252, 7.115265], [1.452397, 2.515626, 7.115265], [2.904795, 5.031252, 7.115265], [5.809589, 3.354168, 9.48702], [4.357192, 0.838542, 9.48702], [2.904795, 3.354168, 9.48702], [1.452397, 0.838542, 9.48702], [1.452397, 4.19271, 11.858775], [0.0, 1.677084, 11.858775], [4.357192, 4.19271, 11.858775], [2.904795, 1.677084, 11.858775]]}, "relaxed_by_dft_angstrom": {"symbols": ["Au", "Au", "Au", "Au", "Cu", "Au", "Au", "Au", "Au", "Au", "Au", "Au", "Au", "Au", "Au", "Au", "Au", "Au", "Au", "Au", "Au", "Au", "Au", "Au"], "cell": [[5.809589, 0.0, 0.0], [2.904795, 5.031252, 0.0], [-1.452397, 0.838542, 14.230529]], "positions": [[0.019716, 0.011024, 0.081868], [1.452709, 2.493039, 0.081868], [2.886084, 0.010803, 0.080163], [4.35743, 2.515489, 0.003051], [1.452495, 0.838486, 2.38433], [2.904831, 3.354147, 2.382932], [4.356639, 0.838912, 2.382639], [5.808992, 3.354462, 2.382639], [2.884206, 1.665351, 4.675739], [4.357059, 4.216407, 4.675739], [5.829759, 1.665439, 4.675174], [7.261713, 4.192868, 4.747215], [4.357358, 2.51553, 7.073407], [5.805077, 5.033857, 7.092951], [1.452302, 2.510227, 7.091446], [2.909423, 5.034034, 7.091446], [5.80905, 3.352578, 9.475425], [4.358299, 0.839804, 9.475425], [2.905449, 3.35379, 9.473117], [1.451319, 0.839165, 9.480071], [1.447113, 4.195761, 11.872964], [-0.000516, 1.677382, 11.88244], [4.362356, 4.195006, 11.871626], [2.905388, 1.671464, 11.871626]]}}, {"cell": "close-packed stack, one Cu in layer 3 from a fault", "k_mesh": [15, 15, 5], "energy_eV": -309391.7624748511, "stress_GPa": [[0.1964, 0.0054, 0.0105], [0.0054, 0.2027, -0.0061], [0.0105, -0.0061, -0.4787]], "total_site_moment_bohr_magnetons": 0.0, "start_made_by": "the ideal lattice", "start_angstrom": {"symbols": ["Au", "Au", "Au", "Au", "Au", "Au", "Au", "Au", "Cu", "Au", "Au", "Au", "Au", "Au", "Au", "Au", "Au", "Au", "Au", "Au", "Au", "Au", "Au", "Au"], "cell": [[5.809589, 0.0, 0.0], [2.904795, 5.031252, 0.0], [-1.452397, 0.838542, 14.230529]], "positions": [[0.0, 0.0, 0.0], [1.452397, 2.515626, 0.0], [2.904795, 0.0, 0.0], [4.357192, 2.515626, 0.0], [1.452397, 0.838542, 2.371755], [2.904795, 3.354168, 2.371755], [4.357192, 0.838542, 2.371755], [5.809589, 3.354168, 2.371755], [2.904795, 1.677084, 4.74351], [4.357192, 4.19271, 4.74351], [5.809589, 1.677084, 4.74351], [7.261987, 4.19271, 4.74351], [4.357192, 2.515626, 7.115265], [5.809589, 5.031252, 7.115265], [1.452397, 2.515626, 7.115265], [2.904795, 5.031252, 7.115265], [5.809589, 3.354168, 9.48702], [4.357192, 0.838542, 9.48702], [2.904795, 3.354168, 9.48702], [1.452397, 0.838542, 9.48702], [1.452397, 4.19271, 11.858775], [0.0, 1.677084, 11.858775], [4.357192, 4.19271, 11.858775], [2.904795, 1.677084, 11.858775]]}, "relaxed_by_dft_angstrom": {"symbols": ["Au", "Au", "Au", "Au", "Au", "Au", "Au", "Au", "Cu", "Au", "Au", "Au", "Au", "Au", "Au", "Au", "Au", "Au", "Au", "Au", "Au", "Au", "Au", "Au"], "cell": [[5.809589, 0.0, 0.0], [2.904795, 5.031252, 0.0], [-1.452397, 0.838542, 14.230529]], "positions": [[2.8e-05, -1.7e-05, 0.045289], [1.456364, 2.513336, 0.025589], [2.904553, 0.004708, 0.027036], [4.352994, 2.513481, 0.027036], [1.47315, 0.850428, 2.451451], [2.904878, 3.330252, 2.451451], [4.33668, 0.850384, 2.45197], [5.809768, 3.354065, 2.382643], [2.904817, 1.677071, 4.746832], [4.35736, 4.192613, 4.746872], [5.809982, 1.677007, 4.746748], [7.26225, 4.192408, 4.746748], [4.336324, 2.503538, 7.042566], [5.809623, 5.055368, 7.042566], [1.472749, 2.503876, 7.043104], [2.904454, 5.031449, 7.110662], [5.809526, 3.354204, 9.439233], [4.352973, 0.840978, 9.458893], [2.904893, 3.349279, 9.45679], [1.456681, 0.840902, 9.45679], [1.452004, 4.19327, 11.850349], [-0.000682, 1.677145, 11.850349], [4.357446, 4.192564, 11.849309], [2.905435, 1.676715, 11.855022]]}}], "run_times": ["r²SCAN equation of state in the DFT code (1 atoms): 14 s on 16 vCPUs (Intel Xeon).", "vibrations with the learned potential PET-OMat (108 atoms): 68 s on 16 vCPUs (Intel Xeon).", "search for sites, and vibrations, with the learned potential PET-OMat (108 atoms): 113 s on 16 vCPUs (Intel Xeon).", "r²SCAN relaxation, 4 runs (24 to 108 atoms): 36 to 184 s each on 16 vCPUs (AMD EPYC).", "r²SCAN relaxation, 4 runs (24 atoms): 57 to 472 s each on 60 vCPUs (AMD EPYC).", "search for states of lower symmetry with the learned potential PET-OMat (24 atoms): 17 s on 16 vCPUs (Intel Xeon)."]}